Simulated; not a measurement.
{"material": "amorphous Fe₈₂B₁₃Nb₅", "nominal_atomic_percent": {"B": 13.0, "Fe": 82.0, "Nb": 5.0}, "how_its_cells_were_made": "The learned potential PET-OMat-S 1.0 cooled 4 melts of about 100 atoms (starting temperature 2400 to 2600 K) at 67 to 71 K/ps, with its pressure corrected to DFT's, to 45% of their starting temperature, and then to 300 K in a few ps. VASP, in r²SCAN at one k-point, with collinear spin from a ferromagnetic start, then relaxed each glass's atoms and volume at 0 K. So fast a quench leaves more disorder than a real glass has, and the composition may really crystallise or unmix.", "cell": "Number 4 of 4. One cell's values scatter about the glass's.", "atoms_in_the_cell": {"B": 13, "Fe": 82, "Nb": 5}, "structure": {"method": "A learned potential's quench, relaxed in r²SCAN by VASP.", "cubic_cell_side_angstrom": 10.453, "positions_angstrom": {"B": [[3.74, 8.53, 5.63], [2.66, 2.14, 5.65], [2.65, 9.96, 3.19], [5.41, 2.65, 2.5], [0.72, 6.66, 1.65], [0.52, 7.8, 6.51], [9.21, 6.38, 4.13], [7.98, 4.2, 2.37], [7.27, 9.23, 0.05], [2.78, 7.73, 8.87], [5.87, 6.19, 0.88], [7.22, 4.2, 5.75], [6.53, 0.89, 6.82]], "Fe": [[7.16, 2.15, 5.23], [1.89, 3.03, 9.48], [10.45, 9.96, 7.45], [4.33, 0.65, 2.47], [9.91, 5.13, 2.35], [1.72, 9.47, 9.47], [8.95, 3.63, 6.96], [7.29, 3.36, 9.4], [2.92, 4.15, 4.92], [1.97, 6.03, 6.42], [2.22, 1.92, 3.56], [9.16, 5.52, 8.76], [6.09, 7.56, 7.92], [1.13, 0.65, 5.48], [2.7, 3.52, 7.19], [9.97, 7.79, 2.88], [0.67, 3.6, 5.41], [9.36, 9.33, 9.67], [7.51, 6.19, 5.2], [0.36, 0.98, 9.75], [4.61, 2.37, 4.3], [4.36, 4.48, 3.06], [8.47, 1.3, 7.84], [6.53, 4.17, 3.8], [4.6, 7.35, 10.0], [9.62, 7.0, 0.34], [7.37, 8.4, 3.8], [1.78, 8.56, 4.87], [7.25, 5.49, 7.45], [0.57, 8.88, 0.95], [2.88, 5.52, 8.72], [2.05, 7.91, 2.66], [0.69, 4.59, 7.88], [1.8, 0.5, 1.5], [0.52, 2.1, 7.46], [7.29, 7.3, 10.06], [9.57, 8.4, 5.1], [7.78, 6.37, 2.36], [5.77, 7.83, 5.59], [7.84, 9.91, 6.07], [0.82, 6.26, 4.31], [3.46, 6.61, 4.49], [3.38, 0.95, 10.21], [0.66, 5.05, 10.42], [5.98, 0.15, 4.58], [9.7, 0.56, 1.6], [2.24, 8.93, 7.14], [7.48, 2.12, 2.79], [9.77, 3.17, 9.35], [3.42, 0.16, 5.09], [4.07, 9.42, 8.79], [0.95, 2.78, 1.22], [3.54, 2.77, 1.43], [8.89, 4.23, 4.37], [10.25, 2.24, 3.35], [5.71, 6.45, 3.57], [5.42, 9.98, 0.09], [9.83, 5.93, 6.24], [2.18, 6.99, 0.28], [3.44, 9.12, 1.15], [5.85, 5.35, 9.32], [6.64, 10.36, 2.17], [9.02, 2.98, 1.13], [4.01, 6.76, 1.97], [8.47, 8.87, 1.56], [6.51, 3.03, 7.32], [0.52, 10.06, 3.39], [9.43, 1.52, 5.58], [3.87, 5.0, 0.42], [5.05, 9.82, 6.73], [5.59, 1.07, 8.69], [2.7, 0.93, 7.76], [6.01, 8.14, 1.6], [8.14, 5.08, 0.39], [7.07, 9.69, 8.42], [5.68, 1.89, 0.62], [4.44, 8.78, 3.6], [6.1, 4.17, 1.27], [3.94, 7.23, 7.22], [4.63, 1.89, 6.55], [0.74, 7.2, 8.55], [8.6, 0.04, 3.82]], "Nb": [[7.9, 0.99, 10.38], [4.45, 3.23, 9.1], [8.68, 7.81, 7.55], [2.0, 4.85, 2.5], [4.94, 5.02, 6.21]]}}, "density": {"method": "The volume that VASP's r²SCAN gave after the learned potential's quench.", "known_error": "Against 31 measured amorphous metals it was 3% high on average, and its root-mean-square error in a change was 9%.", "g_per_cm3": 7.54}}